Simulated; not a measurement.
{"formula": "CaNiPaS4", "space_group": "P2_1/m", "property": "plasma frequency and Fermi velocity", "method": {"name": "r²SCAN", "program": "The DFT code and BoltzTraP2 26.3.1", "known_error": "In our tests on 28 metals, its plasma frequencies missed the measured ones by 13% in the median and were mostly too high, most of all in the magnets Fe and FeSn, at 1.7 and 2.6 times the measured."}, "notes": ["BoltzTraP2 interpolated the bands from 576 irreducible k-points. The sums over the Fermi surface are at 300 K, without spin–orbit coupling. The plasma frequency is Drude's, unscreened. All electrons are taken to have one mean free path λ, which isn't calculated. Correlations that make electrons heavier are left out.", "In reality an actinide's 5f bands are much changed by spin–orbit coupling and by correlation, which are left out, so these figures are only a rough guide wherever those bands reach the Fermi level.", "The remaining notes are on the crystal's structure and ground state.", "Few compounds of Pa have been made, so a missing competing phase is likelier than usual.", "r²SCAN puts the filled 5f levels of protactinium too high and the empty ones too low, which can close a gap."], "caution": "Some of these results are doubtful; see the notes after them.", "values": {"plasma_frequency_eV": 2.02, "rms_fermi_velocity_1e5_m_per_s": 3.78, "resistivity_times_mean_free_path_1e-16_ohm_m2": 45.9, "lowest_plasma_frequency_eV": 0.23, "highest_plasma_frequency_eV": 3.48, "resistivity_times_mean_free_path_along_best_axis_1e-16_ohm_m2": 15.6, "resistivity_times_mean_free_path_along_worst_axis_1e-16_ohm_m2": null}, "structure": {"cell": {"a": 6.374, "b": 5.793, "c": 7.829, "beta": 106.37}, "sites": [["Ca", "2e", 0.2374, 0.25, 0.4396], ["Ni", "2e", 0.7361, 0.25, 0.8322], ["Pa", "2e", 0.2456, 0.25, 0.9381], ["S", "2e", 0.9327, 0.25, 0.1058], ["S", "2e", 0.9336, 0.25, 0.6341], ["S", "4f", 0.4866, 0.5112, 0.7621]], "relaxed_in": "r²SCAN", "starting_structure": "a calculated one from the Alexandria database"}, "ground_state": {"method": "r²SCAN", "program": "dft", "energy_above_hull_meV_per_atom": 66, "magnetic_order": "none"}, "notes_on_the_results": {"notes": ["The plasma frequency is 3.48 eV along b, 0.36 at 5° from [10−1] and 0.23 at 7° from [101], with a root mean square of 2.02. On their own k-mesh, these sums have 0.22 states per eV and atom at the Fermi level.", "The resistivity times λ is 15.6 × 10⁻¹⁶ Ω m² along b, 1300 at 2° from [10−1] and 3200 at 10° from [101], with a harmonic mean of 45.9. A product of over 999 isn't given as a value, since it is only rough, and the k-mesh's noise can make it far too low.", "Its free electrons move almost only along one direction. Such a metal often opens a gap by a Peierls distortion, which needs a larger cell or less symmetry than the relaxation allows."]}, "run_times": {"this_property": ["r²SCAN single point with band energies, 5 runs (14 atoms, 160 k-points): from 24 s (bands at 88 k-points) to 46 s (bands at 576 k-points) on 16 vCPUs (Intel Xeon), summing to 3.0 min.", "BoltzTraP2, band interpolation and Boltzmann transport, 3 runs (14 atoms, 5 bands): from 4 s (220 irreducible k-points) to 6 s (576 irreducible k-points) on 4 vCPUs (AMD EPYC), summing to 15 s.", "Together these used 48 vCPU-minutes."]}}